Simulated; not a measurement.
{"fragment": "SiH3SiH2", "formula": "Si2H5", "covered_by": "CH3*, 12 in the cell, or 7.8 a nm²", "face": "NbSi₂(10-12)", "about": "Part of a network of reactions for the thermal atomic layer deposition of NbSi2 on itself. The slab was cut from the crystal at rev-vdW-DF2's lattice (a = 4.810, c = 6.607 Å), and is 7.6 Å thick, with its lowest 52% of atoms held and Si outermost. In rev-vdW-DF2 it had the lowest surface energy, by only 1 to 3%, of 24 endings of 6 low-index faces that aren't polar, each in its smallest cell, at chemical potentials midway between those of the film's equilibria with its two neighbouring solids. In rev-vdW-DF2's tests of this slab with Cl, CO and an adatom, a finer k-mesh than the energies' moved an energy of adsorption by up to 0.006 eV (0.5%), a wider cell (where the site was the same) by 0.01 eV (1.0%), and more held layers by 0.03 eV (2.5%), where the percentages are of those energies' mean size.", "method": "Plane-wave PAW DFT in our DFT code. rev-vdW-DF2 made the structures and vibrations, from starts that learned potentials proposed, and r²SCAN+rVV10, optB88-vdW and RPBE are single points on those structures. optB88-vdW is close kin to rev-vdW-DF2, so their agreement shows little. RPBE has no dispersion, so it binds large fragments too weakly, to the slab and to each other. A star marks what is adsorbed. Energies are electronic, with no zero-point energy unless they say so. PET-MAD ran with D3 dispersion. The slab is Nb27Si60, with its lowest 45 atoms held, in a cell of 1.53 nm² by 25 Å, with a dipole correction. Its k-mesh is 2×2 shifted for structures and 3×3 shifted for energies, which are extrapolated from a Gaussian smearing of 0.2 eV. Each energy had a search for lower electronic states. rev-vdW-DF2's also tested for a magnet, and the other methods have spin only where it found one. In a bond or a structure the slab's atoms are marked (s) and the layer's (l), and z is from the slab's highest atom under the layer alone. Atoms count as bonded within 1.22 times the sum of their covalent radii plus 0.1 Å, and hollows of different stacking aren't told apart. Wavenumbers are with the slab held still, so by the reduced mass the stretch of a bond to one of its atoms is too low, by up to about half where that atom is much the lighter. The layer is held still too, so the stretch of a heavy atom's bond to one of its light atoms can be several times too low. The layer's copies are spectators, and whatever the equation names is added to them. Every structure has that same count, which stay whole on the slab but are arranged anew, and its energy is taken against the layer alone, as its own search arranged it, which needn't be the lowest way. What is added can squeeze the spectators into the rest of a small cell, which can cost more than on a wide face at this coverage. Only a metal atom that is added, bare or in a complex, may bond to spectators, and not if one of its ligands is their like. Any other bond to one counts as another species, and so as another step. Whether such a layer would form, or last at a process's temperature, isn't tested here.", "the_layer_alone_in_rev-vdW-DF2": {"copies_by_their_bonds": {"C to 1 Si": 6, "C to 1 Nb and 1 Si; H to 1 Nb": 5, "C to 1 Nb": 1}, "it_rebuilds_the_face": "It moves atoms of the slab by up to about 1.5 Å."}, "known_errors": ["Against 9 binding energies of H, O and small molecules on Ru, Rh and Ir, derived from measurements, the mean absolute error was 0.33 eV (29% of the mean size) in rev-vdW-DF2, 0.49 (43%) in r²SCAN+rVV10, 0.33 (29%) in optB88-vdW and 0.29 (25%) in RPBE. In rev-vdW-DF2, all of them were too strong. RPBE's error is mostly that of NH₃ and two alkanes, which it binds too weakly or not at all. In rev-vdW-DF2, 7 differences between them of over 0.2 eV (0.61 on average) were 25% off, and 100% had the right sign. So rev-vdW-DF2 missed our pass mark (0.2 eV and 25%, with differences under 50% off and 85% right in sign). Trends between faces are barely tested. No measured case had a halogen, a precursor or a large ligand, or was on Mo or a compound.", "That check is of clean faces. Among spectators only two values were checked, water's binding among O on Ru and CO's barrier to burning among O on Rh (with 0.44 of a layer, against the measured 0.5), and the mean absolute error was 0.18 eV (20% of the mean size) in rev-vdW-DF2, 0.33 (37%) in r²SCAN+rVV10, 0.18 (21%) in optB88-vdW and 0.27 (30%) in RPBE. These are too few for a pass.", "A lower arrangement may exist. A fragment that is no step's reactant has seldom had such a start.", "Of 161 random states and tops on covered faces, a search twice as long from another seed found one lower by over 0.1 eV for 29 (18%), by 1.12 eV at most, and only a higher one for 25. It found one for 1 of the 2 that had none.", "In 14 random cases with no spin in the narrower cells, VASP's r²SCAN+rVV10 gave the saddles' heights over their two ends within 0.008 eV of this program's on average (1.0% of their mean size), and 0.04 eV at worst."], "search": "The learned potential PET-MAD relaxed 118 starts, and then 128 changes to the lowest. One more had DFT's state on the clean face, held while the spectators settled. Some were set aside, as it broke up (9 starts); one of the slab's atoms left its site (6 starts); two spectators came within bonding distance (5 starts); it bonded to a spectator (1 start). Another learned potential relaxed the lowest again. DFT relaxed 6 of the proposed structures.", "reaction": "2 SiH4(g) → SiH3SiH2* + 1.5 H2(g)", "its_energy_eV": {"covered": {"rev-vdW-DF2": -0.43, "r²SCAN+rVV10": -0.37, "optB88-vdW": -0.24, "RPBE": 0.7, "range": "1.13 eV, 260% of their mean size (0.19 eV without RPBE)", "signs": "differ, but only by RPBE's"}, "clean": {"rev-vdW-DF2": -1.43, "r²SCAN+rVV10": -1.53, "optB88-vdW": -1.04, "RPBE": -0.49}}, "rise_from_the_clean_face_eV": {"rev-vdW-DF2": 1.0, "r²SCAN+rVV10": 1.16, "optB88-vdW": 0.8, "RPBE": 1.18, "range": "0.38 eV, 37% of their mean size (0.36 eV without RPBE)", "signs": "agree"}, "in_rev-vdW-DF2": {"bonded": "Si to 2 Nb and 2 Si; H to 1 Nb", "bonded_on_the_clean_face": "Si to 1 Nb and 2 Si; H to 1 Nb (×3); Si to 2 Nb and 2 Si", "bonds_to_the_slab_Å": {"Si1–Nb(s)": [2.62, 2.66], "Si1–Si(s)": [2.69, 2.86], "H3–Nb(s)": [1.89]}, "own_bonds_Å": {"Si1–H2": 1.58, "Si1–H3": 1.7, "Si1–Si4": 2.4, "Si4–H5": 1.5, "Si4–H6": 1.5, "Si4–H7": 1.5}, "bader_charge_e": -0.54, "bader_charges_e": {"Si1": 0.72, "H2": -0.65, "H3": -0.55, "Si4": 1.9, "H5": -0.65, "H6": -0.65, "H7": -0.65}, "work_function_eV": {"the_layer_alone": 3.68, "with_it": 3.83}, "wavenumbers_cm-1": "89 119 154 216 228 257 415 471 498 513 717 736 856 920 928 1110 1449 1687 2123 2141 2146", "to_the_nearest_spectators_Å": ["H2–H(l) 2.09", "H2–C(l) 2.63", "Si4–H(l) 2.69"], "structure_Å": "Si1 0.00 0.00 -0.11; H2 0.89 1.27 0.16; H3 1.31 -1.08 -0.07; Si4 -0.30 -0.72 2.16; H5 0.05 0.37 3.13; H6 -1.69 -1.16 2.48; H7 0.61 -1.87 2.45; Nb(s) -1.52 0.07 -2.24; Nb(s) 1.51 -1.19 -1.95; Si(s) 2.36 1.30 -1.07; Si(s) -0.88 -2.26 -1.26; H(l) 1.06 2.19 2.03; C(l) 3.50 1.46 0.48; H(l) -1.96 1.35 1.69"}, "doubts": ["Some of these results are doubtful; see the notes after them."], "notes_on_the_results": {"doubts": ["SiH3SiH2*, with the layer, moves an atom of the slab by about 1.95 Å, so it doesn't simply lie on the face as that was cut.", "In rev-vdW-DF2 1 of 6 starts of SiH3SiH2* on the clean face didn't stay as they were. The lowest of those became SiH2SiH2* + H*, 0.20 eV above the given state, which may be short-lived."]}, "run_times": ["a search for a fragment's layers with the learned potential PET-MAD (167 atoms): 6,294 s on 16 vCPUs (AMD EPYC).", "anneals by molecular dynamics, and relaxations with a learned potential, and not DFT (135 atoms): 96 s on one shared H100.", "relaxations with a learned potential, and not DFT, 2 runs (135 to 142 atoms): 2 s each on one shared H100.", "rev-vdW-DF2 relaxation of a slab in our DFT code, 11 runs (135 to 142 atoms): 109 to 478 s each on 16 vCPUs (AMD EPYC, Intel Xeon).", "rev-vdW-DF2 single point on a slab in our DFT code, with a search for lower electronic states, 3 runs (135 to 142 atoms): 59 to 486 s each on 16 vCPUs (AMD EPYC, Intel Xeon).", "a search for a fragment's poses with the learned potential PET-MAD (94 atoms): 173 s on 16 vCPUs (AMD EPYC).", "a search for a fragment's poses among spectators with the learned potential PET-MAD (142 atoms): 1,232 s on 16 vCPUs (Intel Xeon).", "a search for spectators' places around a held fragment with the learned potential PET-MAD (142 atoms): 776 s on 16 vCPUs (Intel Xeon).", "r²SCAN+rVV10 single point on a slab in our DFT code, with a search for lower electronic states, 2 runs (135 to 142 atoms): 191 to 246 s each on 16 vCPUs (AMD EPYC).", "optB88-vdW single point on a slab in our DFT code, with a search for lower electronic states, 2 runs (135 to 142 atoms): 78 s each on 16 vCPUs (AMD EPYC).", "RPBE single point on a slab in our DFT code, with a search for lower electronic states, 2 runs (135 to 142 atoms): 64 to 75 s each on 16 vCPUs (AMD EPYC).", "rev-vdW-DF2 force constants of an adsorbate by finite differences in our DFT code, 2 runs (142 atoms): 226 to 551 s each on 16 vCPUs (AMD EPYC)."]}